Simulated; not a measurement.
{"formula": "Ba2Ag2ThSe5", "space_group": "C2/m", "property": "lattice thermal conductivity", "of": {"temperature_K": 300}, "method": {"name": "the phonons' Boltzmann equation with three-phonon, four-phonon and isotope scattering, and wave-like tunnelling between branches, on forces from r²SCAN+rVV10", "program": "The DFT code, phono3py 4.13 and FourPhonon 1.3, with our own scripts for the force constants", "known_error": "In our test of r²SCAN near 300 K on 44 crystals that are bonded in three dimensions, it lay typically 13% above single crystals' measured values and 50% above polycrystals', and one in ten was off by a factor of 2."}, "notes": ["The crystal is taken as perfectly ordered, and any mixing of its elements on one kind of site, as in a solid solution, would usually lower the conductivity, and greatly if their masses differ widely.", "The conductivity is a mean over directions, for the perfect lattice as it is at 0 K, whether or not that survives to this temperature.", "The force constants were fitted to the forces in 142 randomly displaced supercells, with Born charges found by perturbation theory with r²SCAN.", "The strongest bonds set the cubic forces' share, which says little of a loosely held atom.", "The carriers' medians are weighted by the heat that each mode carries, and that of the free path needn't be the product of the other two. These medians follow whichever modes still carry the heat, so more scattering can raise them.", "The carriers' speed along a direction is only its part that way, and the figures that name no direction are of the mean.", "Branches are counted from the lowest at each wavevector.", "The phonons' mesh has 1,050 wavevectors, and a listed mode's share of the heat is that of all its equivalent wavevectors together. The modes nearest Γ also stand for the longer waves that the mesh misses, so their shares, and those of the lowest frequencies, depend on the mesh.", "Tunnelling between branches is in the conductivity, and is left out of the shares of the heat and of the medians.", "An element's sites are numbered in the order in which the structure lists them.", "Wavevectors q are in the reciprocal axes of the conventional cell.", "The vibrations are calculated without spin–orbit coupling, which can shift them with such heavy atoms.", "The remaining notes are on the crystal's structure and ground state.", "r²SCAN+rVV10 puts Cu's and Ag's filled d levels too high, so such a compound's gap is typically 0.6 to 1.1 eV too narrow, and can close."], "structure": {"cell": {"a": 14.374, "b": 4.391, "c": 10.209, "beta": 117.76}, "sites": [["Ag", "4i", 0.4297, 0, 0.6944], ["Ba", "4i", 0.1677, 0, 0.7091], ["Th", "2a", 0, 0, 0], ["Se", "2d", 0, 0.5, 0.5], ["Se", "4i", 0.1684, 0, 0.302], ["Se", "4i", 0.383, 0, 0.0556]], "relaxed_in": "r²SCAN+rVV10", "starting_structure": "a calculated one, made by putting other elements into a structure from the Materials Project or the Crystallography Open Database and relaxing it with the learned potential PET-OMat"}, "values": {"conductivity_W_per_m_K": 1.0, "conductivity_by_axis_W_per_m_K": {"a": 0.88, "b": 1.5, "c": 0.65}, "principal_conductivities_W_per_m_K": [0.65, 0.95, 1.5], "isotopically_pure_conductivity_W_per_m_K": 1.0, "conductivity_in_100_nm_grains_W_per_m_K": 0.8, "conductivity_by_axis_within_one_100_nm_grain_W_per_m_K": {"a": 0.64, "b": 1.2, "c": 0.46}, "frequency_below_which_heat_is_carried_in_100_nm_grains_cm-1": {"50%": 33, "90%": 81}, "percent_of_heat_by_the_lowest_three_branches_in_100_nm_grains": 62, "lattice_thermal_diffusivity_mm2_per_s": 0.74, "isochoric_heat_capacity_MJ_per_m3_K": 1.41, "heat_carriers": {"median_free_path_nm": 22, "median_speed_km_per_s": 1.5, "median_lifetime_ps": 13, "percent_of_heat_capacity_that_carries_half_the_heat": 0.77}, "heat_carriers_along_the_best_direction": {"median_speed_km_per_s": 1.3, "median_lifetime_ps": 8.2, "percent_of_heat_capacity_that_carries_half_the_heat": 0.91}, "heat_carriers_along_the_worst_direction": {"median_speed_km_per_s": 1.0, "median_lifetime_ps": 20, "percent_of_heat_capacity_that_carries_half_the_heat": 0.21}, "frequency_below_which_heat_is_carried_cm-1": {"50%": 26, "90%": 75}, "percent_of_heat_by_frequency_cm-1": {"0 to 20": 35, "20 to 30": 22, "30 to 40": 13, "40 to 50": 10, "50 to 60": 5, "60 to 70": 4, "70 to 80": 4, "80 to 90": 2, "90 to 100": 1, "over 100": 4}, "percent_of_heat_by_branch": {"1": 21, "2": 27, "3": 24, "4": 4, "5": 4, "6": 2, "7 to 30": 18}, "modes_that_carry_the_most_heat": [{"branch": 3, "at": "q = (0, 1/15, 0)", "equivalent_wavevectors": 2, "frequency_cm-1": 19, "speed_km_per_s": 3.7, "lifetime_ps": 38, "percent_of_heat": 3.0}, {"branch": 3, "at": "q = (0, 0, 1/7)", "equivalent_wavevectors": 2, "frequency_cm-1": 15, "speed_km_per_s": 2.8, "lifetime_ps": 64, "percent_of_heat": 2.8}, {"branch": 3, "at": "q = (1/5, 0, −1/7)", "equivalent_wavevectors": 2, "frequency_cm-1": 17, "speed_km_per_s": 3.0, "lifetime_ps": 50, "percent_of_heat": 2.4}, {"branch": 3, "at": "q = (0, 1/15, 1/7)", "equivalent_wavevectors": 4, "frequency_cm-1": 24, "speed_km_per_s": 3.3, "lifetime_ps": 21, "percent_of_heat": 2.2}, {"branch": 3, "at": "q = (1/5, 0, 0)", "equivalent_wavevectors": 2, "frequency_cm-1": 17, "speed_km_per_s": 3.0, "lifetime_ps": 40, "percent_of_heat": 2.0}, {"branch": 2, "at": "q = (1/5, 1/15, 0)", "equivalent_wavevectors": 4, "frequency_cm-1": 14, "speed_km_per_s": 1.9, "lifetime_ps": 54, "percent_of_heat": 1.8}, {"branch": 3, "at": "q = (1/5, 1/15, −1/7)", "equivalent_wavevectors": 4, "frequency_cm-1": 25, "speed_km_per_s": 3.3, "lifetime_ps": 17, "percent_of_heat": 1.7}, {"branch": 3, "at": "q = (1/5, 1/15, 0)", "equivalent_wavevectors": 4, "frequency_cm-1": 26, "speed_km_per_s": 3.3, "lifetime_ps": 14, "percent_of_heat": 1.5}], "heat_capacity_weighted_anharmonic_linewidth_percent_of_frequency": 3.8, "cubic_forces_at_classical_thermal_displacements_percent_of_harmonic": 22, "four_phonon_percent_of_heat_carrying_phonons_scattering": 13, "tunnelling_percent_of_conductivity": 12}, "ground_state": {"method": "r²SCAN+rVV10", "program": "dft", "energy_above_hull_meV_per_atom": 0, "magnetic_order": "none"}, "notes_on_the_results": {"notes": ["The direction of the lowest principal value lies along c.", "The conductivity would be 15% higher without four-phonon scattering, and 1% lower in the relaxation-time approximation.", "Our own correction for the longest sound waves, which phono3py's mesh samples poorly, gives 12% of the conductivity.", "The grains' walls are taken to scatter every phonon. The conductivity in grains includes 0.12 W/(m K) of tunnelling, which was calculated again with the walls' scattering added to the modes' widths. The values by axis within one grain include tunnelling.", "Tunnelling isn't calculated again for the mean values without four-phonon scattering and with one isotope of each element, but is held at 0.12 W/(m K).", "By the fitted force constants, the lowest optical mode at Γ is 38 cm⁻¹, with 42% of its kinetic energy on Ag, 37% on Ba and 22% on Se (15% on Se2); and the lowest mode of the waves that double the cell, at q = (0, 0, 1/2), is 24 cm⁻¹, moving the atoms mostly along a, with 30% of its kinetic energy on Ba, 29% on Se (19% on Se3 and 10% on Se2), 24% on Th and 16% on Ag. Under 40 cm⁻¹ the fit can be off by tens of cm⁻¹, and can hide a weak instability. A mode can be low because its atoms are heavy, so these shares needn't show which atom is held most loosely.", "A separate calculation of its harmonic spectrum, by frozen waves, found no imaginary mode at its own wavevectors."]}, "run_times": {"this_property": ["Drawing of randomly displaced supercells: 2 s on 4 vCPUs (AMD EPYC).", "r²SCAN+rVV10 single point, 146 runs: from 8 s (30 atoms, 8 k-points) to 76 s (50 atoms, 2×2×2 k-mesh) on 16 vCPUs (Intel Xeon), summing to 59 min.", "r²SCAN DFPT permittivity and Born charges with their ground state (10 atoms, 54 k-points, further k-points of its own for the field's response): 5.5 min on 4 vCPUs (Intel Xeon Platinum 8259CL).", "phono3py and FourPhonon, phonon Boltzmann transport with three-phonon scattering and randomly sampled four-phonon processes, after a fit of force constants to given forces (10 atoms, 1,050 three-phonon q-points): 6.0 min on 16 vCPUs (AMD EPYC).", "Together these used 18 vCPU-hours."]}}